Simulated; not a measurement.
{"formula": "Y4Fe3C5", "space_group": "C2/m", "property": "plasma frequency and Fermi velocity", "method": {"name": "r²SCAN", "program": "The DFT code and BoltzTraP2 26.3.1", "known_error": "In our tests on 28 metals, its plasma frequencies missed the measured ones by 13% in the median and were mostly too high, most of all in the magnets Fe and FeSn, at 1.7 and 2.6 times the measured."}, "notes": ["BoltzTraP2 interpolated the bands from 494 irreducible k-points. The sums over the Fermi surface are at 300 K, without spin–orbit coupling. The plasma frequency is Drude's, unscreened. All electrons are taken to have one mean free path λ, which isn't calculated. Correlations that make electrons heavier are left out.", "These are the figures of the magnetic order that is given, and can change much with that order.", "The remaining notes are on the crystal's structure and ground state.", "r²SCAN puts the magnetic metals Cr, Fe and Co too low in energy beside many of their compounds, so one that has been made can seem unstable, most of all where that element is among its competing phases.", "r²SCAN can give a metal moments that are too large, or that the real one lacks, and can choose the wrong order."], "values": {"plasma_frequency_eV": 1.14, "rms_fermi_velocity_1e5_m_per_s": 1.51, "resistivity_times_mean_free_path_1e-16_ohm_m2": 63.0, "lowest_plasma_frequency_eV": 0.83, "highest_plasma_frequency_eV": 1.33, "resistivity_times_mean_free_path_along_best_axis_1e-16_ohm_m2": 50.6, "resistivity_times_mean_free_path_along_worst_axis_1e-16_ohm_m2": 112}, "structure": {"cell": {"a": 11.281, "b": 3.723, "c": 9.527, "beta": 114.4}, "sites": [["Y", "4i", 0.1076, 0, 0.4027], ["Y", "4i", 0.2549, 0, 0.8303], ["Fe", "2a", 0, 0, 0], ["Fe", "4i", 0.4559, 0, 0.1671], ["C", "2b", 0, 0.5, 0], ["C", "4i", 0.3131, 0, 0.3874], ["C", "4i", 0.3969, 0, 0.3186]], "relaxed_in": "r²SCAN", "starting_structure": "a calculated one from the Alexandria database"}, "ground_state": {"method": "r²SCAN", "program": "dft", "energy_above_hull_meV_per_atom": 95, "magnetic_order": "antiferromagnetic"}, "notes_on_the_results": {"notes": ["The plasma frequency is 1.33 eV at 8° from c, 1.20 along b and 0.83 at 8° from the normal to the bc plane, with a root mean square of 1.14. On their own k-mesh, these sums have 0.33 states per eV and atom at the Fermi level.", "The resistivity times λ is 50.6 × 10⁻¹⁶ Ω m² at 10° from c, 52.9 along b and 112 at 10° from the normal to the bc plane, with a harmonic mean of 63.0."]}, "run_times": {"this_property": ["r²SCAN single point with band energies, 5 runs (24 atoms, 300 k-points, spin-polarised): from 78 s (bands at 320 k-points) to 2.7 min (bands at 494 k-points) on 16 vCPUs, summing to 9.1 min.", "BoltzTraP2, band interpolation and Boltzmann transport, 3 runs (24 atoms, 14 bands): from 3 s (74 irreducible k-points) to 5 s (494 irreducible k-points) on 4 vCPUs (AMD EPYC), summing to 12 s.", "Together these used 2.4 vCPU-hours."]}}